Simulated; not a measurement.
{"formula": "PrScO3", "space_group": "Pnma", "property": "lattice thermal conductivity", "of": {"temperature_K": 300}, "method": {"name": "the phonons' Boltzmann equation with three-phonon, four-phonon and isotope scattering, and wave-like tunnelling between branches, on forces from r²SCAN", "program": "Our DFT code, phono3py 4.13 and FourPhonon 1.3, with our own scripts for the force constants", "known_error": "In our test of r²SCAN near 300 K on 44 crystals that are bonded in three dimensions, it lay typically 13% above single crystals' measured values and 50% above polycrystals', and one in ten was off by a factor of 2."}, "notes": ["The conductivity is a mean over directions, for the perfect lattice as it is at 0 K, whether or not that survives to this temperature.", "The force constants were fitted to the forces in 70 randomly displaced supercells, with Born charges found by perturbation theory in our DFT code with r²SCAN.", "The strongest bonds set the cubic forces' share, which says little of a loosely held atom.", "The carriers' medians are weighted by the heat that each mode carries, and that of the free path needn't be the product of the other two. These medians follow whichever modes still carry the heat, so more scattering can raise them.", "Branches are counted from the lowest at each wavevector.", "The phonons' mesh has 315 wavevectors, and a listed mode's share of the heat is that of all its equivalent wavevectors together. The modes nearest Γ also stand for the longer waves that the mesh misses, so their shares, and those of the lowest frequencies, depend on the mesh.", "Tunnelling between branches is in the conductivity, and is left out of the shares of the heat and of the medians.", "The 4f levels of Pr, which scatter phonons and hold heat in a real crystal, are left out.", "An element's sites are numbered in the order in which the structure lists them.", "Wavevectors q are in the reciprocal axes of the conventional cell.", "Our tests of these vibrations against measurement had no crystal with a partly filled 4f shell in the core.", "The remaining notes are on the crystal's structure and ground state.", "Pr is calculated as trivalent, with its 4f electrons held in the core, so their moment and levels are left out. Its PAW file is pslibrary's, regenerated with an added f projector that was set by agreement with VASP.", "Pr's filled 4f level can really lie above the anions' bands, and narrow the gap greatly.", "The gap in r²SCAN is usually too narrow, unless a real 4f level lies inside it."], "structure": {"cell": {"a": 5.812, "b": 8.054, "c": 5.618}, "sites": [["Pr", "4c", 0.0536, 0.25, 0.4855], ["Sc", "4a", 0, 0, 0], ["O", "4c", 0.4638, 0.25, 0.603], ["O", "8d", 0.2023, 0.5548, 0.7017]], "relaxed_in": "r²SCAN", "starting_structure": "a measured one from the Crystallography Open Database"}, "values": {"conductivity_W_per_m_K": 5.6, "conductivity_by_axis_W_per_m_K": {"a": 5.1, "b": 5.6, "c": 6.0}, "isotopically_pure_conductivity_W_per_m_K": 5.6, "conductivity_in_100_nm_grains_W_per_m_K": 3.3, "conductivity_by_axis_within_one_100_nm_grain_W_per_m_K": {"a": 3.1, "b": 3.4, "c": 3.4}, "frequency_below_which_heat_is_carried_in_100_nm_grains_cm-1": {"50%": 70, "90%": 284}, "percent_of_heat_by_the_lowest_three_branches_in_100_nm_grains": 66, "lattice_thermal_diffusivity_mm2_per_s": 2.2, "isochoric_heat_capacity_MJ_per_m3_K": 2.53, "heat_carriers": {"median_free_path_nm": 80, "median_speed_km_per_s": 3.3, "median_lifetime_ps": 20, "percent_of_heat_capacity_that_carries_half_the_heat": 0.37}, "frequency_below_which_heat_is_carried_cm-1": {"50%": 57, "90%": 230}, "percent_of_heat_by_frequency_cm-1": {"0 to 50": 39, "50 to 100": 43, "100 to 150": 5, "150 to 200": 1, "200 to 250": 4, "250 to 300": 3, "over 300": 5}, "percent_of_heat_by_branch": {"1": 22, "2": 28, "3": 31, "4": 1, "5": 0, "6": 1, "7 to 60": 17}, "modes_that_carry_the_most_heat": [{"branch": 3, "at": "q = (0, 0, 1/9)", "equivalent_wavevectors": 2, "frequency_cm-1": 46, "speed_km_per_s": 6.7, "lifetime_ps": 62, "percent_of_heat": 7.8}, {"branch": 3, "at": "q = (1/7, 0, 0)", "equivalent_wavevectors": 2, "frequency_cm-1": 53, "speed_km_per_s": 5.8, "lifetime_ps": 33, "percent_of_heat": 4.3}, {"branch": 3, "at": "q = (0, 1/5, 1/9)", "equivalent_wavevectors": 4, "frequency_cm-1": 70, "speed_km_per_s": 5.7, "lifetime_ps": 20, "percent_of_heat": 4.1}, {"branch": 3, "at": "q = (0, 1/5, 0)", "equivalent_wavevectors": 2, "frequency_cm-1": 54, "speed_km_per_s": 5.9, "lifetime_ps": 28, "percent_of_heat": 3.9}, {"branch": 3, "at": "q = (1/7, 0, 1/9)", "equivalent_wavevectors": 4, "frequency_cm-1": 70, "speed_km_per_s": 6.0, "lifetime_ps": 15, "percent_of_heat": 3.3}, {"branch": 2, "at": "q = (1/7, 0, 1/9)", "equivalent_wavevectors": 4, "frequency_cm-1": 42, "speed_km_per_s": 3.7, "lifetime_ps": 37, "percent_of_heat": 3.1}, {"branch": 3, "at": "q = (1/7, 1/5, 0)", "equivalent_wavevectors": 4, "frequency_cm-1": 78, "speed_km_per_s": 5.5, "lifetime_ps": 15, "percent_of_heat": 3.0}, {"branch": 1, "at": "q = (0, 1/5, 0)", "equivalent_wavevectors": 2, "frequency_cm-1": 32, "speed_km_per_s": 3.7, "lifetime_ps": 52, "percent_of_heat": 2.9}], "heat_capacity_weighted_anharmonic_linewidth_percent_of_frequency": 2.4, "cubic_forces_at_classical_thermal_displacements_percent_of_harmonic": 14, "four_phonon_percent_of_heat_carrying_phonons_scattering": 8, "tunnelling_percent_of_conductivity": 7}, "ground_state": {"method": "r²SCAN", "program": "our DFT code", "energy_above_hull_meV_per_atom": 0, "magnetic_order_without_4f_moments": "none"}, "notes_on_the_results": {"notes": ["The conductivity would be 8% higher without four-phonon scattering, and unchanged in the relaxation-time approximation.", "Our own correction for the longest sound waves, which phono3py's mesh samples poorly, gives 19% of the conductivity.", "The grains' walls are taken to scatter every phonon. The conductivity in grains includes 0.41 W/(m K) of tunnelling, which was calculated again with the walls' scattering added to the modes' widths. The values by axis within one grain include tunnelling.", "Tunnelling isn't calculated again for the mean values without four-phonon scattering and with one isotope of each element, but is held at 0.41 W/(m K).", "By the fitted force constants, the lowest optical mode at Γ is 93 cm⁻¹, moving the atoms mostly along b, with 84% of its kinetic energy on Pr and 11% on O (11% on O2); and the lowest mode of the waves that double the cell, at q = (0, 1/2, 0), is 73 cm⁻¹, moving the atoms mostly along c, with 70% of its kinetic energy on Pr, 16% on O (11% on O2) and 14% on Sc. A mode can be low because its atoms are heavy, so these shares needn't show which atom is held most loosely.", "A separate calculation of its harmonic spectrum, by frozen waves, found no imaginary mode at its own wavevectors."]}, "run_times": {"this_property": ["Drawing of randomly displaced supercells: 2 s on 4 vCPUs (AMD EPYC).", "Our DFT code, r²SCAN single point, 74 runs: from 8 s (60 atoms, 6 k-points) to 33 s (100 atoms, 2×2×2 k-mesh) on 16 vCPUs (AMD EPYC), summing to 20 min.", "Our DFT code, r²SCAN DFPT permittivity and Born charges with their ground state (20 atoms, 36 k-points, 144-point k-mesh for the field's response in a reduced basis): 86 s on 16 vCPUs (AMD EPYC).", "phono3py and FourPhonon, phonon Boltzmann transport with three-phonon scattering and randomly sampled four-phonon processes, after a fit of force constants to given forces (20 atoms, 315 three-phonon q-points): 4.4 min on 16 vCPUs (AMD EPYC).", "Together these used 6.9 vCPU-hours."]}}